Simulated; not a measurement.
{"series": "Ions by the loss of Me from AlMeₙ(PH3), in the gas", "what_changes": "the number of Me ligands, n", "about": "These values are gathered from the members' own records, and the series may have further members that aren't given here. A pair of members is compared in the methods that have both. The methods disagree on it if two put it in opposite orders, each by more than any stated margin, and it's otherwise too close to tell if one is within that margin. Signs are counted likewise. A percentage is null where the mean size is within the margin. Agreement between methods doesn't show that they're right.", "quantities": [{"quantity": "the threshold at 0 K of dissociative attachment, with the electron on what is lost, in eV"}, {"quantity": "the threshold at 0 K of dissociative ionisation, in eV", "methods_and_checks": ["A threshold is the least energy that an electron has to bring for the parts at rest, with no barrier or resonance calculated, and a negative one means that the step gives out energy. Single points in PySCF, in a triple-zeta basis with diffuse functions (quadruple zeta for CCSD(T)), on ωB97X-D3(BJ) structures, with a shared spin–orbit shift and, unless the value is vertical, zero-point energy. A member may never have been made. Each ion has the lowest form that any start reached. Other isomers weren't searched for, and may lie lower. The check that follows covers only the members that are marked as within it. On 16 measured thresholds of dissociative ionisation (of halomethanes, three hydrides and three carbonyls), ωB97M-V is off by a mean of 0.25 eV (2.1%), which passes the limit of 3% that was set beforehand, as do its trends."], "members": [{"member": "e⁻ + AlMe(PH3) → Al(PH3)⁺ + CH3 + 2 e⁻", "ωB97M-V": 8.14, "PBE0-D3(BJ)": 8.2, "r²SCAN-D4": 8.16, "B2GP-PLYP-D3(BJ)": 8.09, "CCSD(T)": 8.27}, {"member": "e⁻ + AlMe2(PH3) → AlMe(PH3)⁺ + CH3 + 2 e⁻", "ωB97M-V": 8.75, "PBE0-D3(BJ)": 8.78, "r²SCAN-D4": 8.73, "B2GP-PLYP-D3(BJ)": 8.66, "CCSD(T)": 8.83}, {"member": "e⁻ + AlMe3(PH3) → AlMe2(PH3)⁺ + CH3 + 2 e⁻", "ωB97M-V": 8.77, "PBE0-D3(BJ)": 8.67, "r²SCAN-D4": 8.58, "B2GP-PLYP-D3(BJ)": 8.65, "CCSD(T)": 8.78}], "agreement": {"margin": 0.05, "all methods": {"on_each_member's_sign": {"agree": 3, "disagree": 0}, "on_each_pair's_order": {"agree": 2, "disagree": 0, "too_close_to_tell": 1}}, "PBE0-D3(BJ) against ωB97M-V": {"on_each_member's_sign": {"agree": 3, "disagree": 0}, "on_each_pair's_order": {"agree": 2, "disagree": 0, "too_close_to_tell": 1}, "mean_difference": -0.00333, "mean_absolute_difference_as_percent_of_the_mean_size": 0.7, "mean_absolute_difference_in_changes_between_members_as_percent_of_their_mean_size": 25.4}, "r²SCAN-D4 against ωB97M-V": {"on_each_member's_sign": {"agree": 3, "disagree": 0}, "on_each_pair's_order": {"agree": 2, "disagree": 0, "too_close_to_tell": 1}, "mean_difference": -0.0633, "mean_absolute_difference_as_percent_of_the_mean_size": 0.9, "mean_absolute_difference_in_changes_between_members_as_percent_of_their_mean_size": 33.3}, "B2GP-PLYP-D3(BJ) against ωB97M-V": {"on_each_member's_sign": {"agree": 3, "disagree": 0}, "on_each_pair's_order": {"agree": 2, "disagree": 0, "too_close_to_tell": 1}, "mean_difference": -0.0867, "mean_absolute_difference_as_percent_of_the_mean_size": 1.0, "mean_absolute_difference_in_changes_between_members_as_percent_of_their_mean_size": 11.1}, "CCSD(T) against ωB97M-V": {"on_each_member's_sign": {"agree": 3, "disagree": 0}, "on_each_pair's_order": {"agree": 2, "disagree": 0, "too_close_to_tell": 1}, "mean_difference": 0.0733, "mean_absolute_difference_as_percent_of_the_mean_size": 0.9, "mean_absolute_difference_in_changes_between_members_as_percent_of_their_mean_size": 19.0}}}, {"quantity": "the threshold at 0 K of dissociative attachment, with the electron on what remains, in eV"}]}